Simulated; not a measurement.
{"formula": "Nb3Bi", "space_group": "Pm-3n", "property": "electron–phonon coupling and superconductivity", "method": {"name": "An attempt at harmonic phonons and their coupling to the electrons by linear response in r²SCAN, without spin–orbit coupling, and then at the isotropic Eliashberg equations, with an assumed μ* of 0.13, the conventional value (arXiv:cond-mat/9604124), which we take at the phonons' root mean square energy", "program": "dft"}, "notes": ["The DFT code relaxed the crystal again in r²SCAN, where its volume is the same. Linear response gave its harmonic phonons and their coupling to the electrons, on a mesh that stands for a supercell 16 Å wide. The electrons' smearing of 0.4 eV, with which the phonons were calculated, can hide a weak charge-density wave. For the sums over the Fermi surface, the phonons and their coupling were interpolated onto a much denser mesh.", "Spin–orbit coupling is left out, which may matter with Bi."], "caution": "Some of these results are doubtful; see the notes after them.", "structure": {"cell": {"a": 5.354}, "sites": [["Nb", "6c", 0.25, 0, 0.5], ["Bi", "2a", 0, 0, 0]], "relaxed_in": "r²SCAN", "starting_structure": "a calculated one from the Materials Project"}, "values": {"electron_phonon_coupling_lambda": null, "superconducting_temperature_K": null}, "ground_state": {"method": "r²SCAN", "program": "dft", "energy_above_hull_meV_per_atom": 0, "magnetic_order": "none"}, "notes_on_the_results": {"notes": ["No value is given. Its Fermi surface has features that are too fine for the mesh. There were 3 runs, in which the phonons' mesh, the k-points and the Fermi surface's mesh stood for supercells of the following widths. At 16, 32 and 86 Å, the Fermi surface wasn't well resolved, and λ was 0.53. At 16, 32 and 118 Å, the same happened. At 16, 32 and 161 Å, the Fermi surface wasn't well resolved, and λ was 0.54. No larger mesh was tried, by our limits on a calculation's memory and time.", "The run's numbers follow all the same. They may be far off.", "Coupling: λ = 0.54, with 0.36 states per eV per atom at r²SCAN's Fermi level. The phonons that couple have a logarithmic mean of 18.8 meV and a root mean square of 21.1 meV, so λ⟨ω²⟩ = 241 meV². That product goes inversely as the mass of the atoms that move, so it weighs light atoms most, and compares the strength of scattering only between crystals of like masses. The highest phonon is 28.6 meV.", "Phonons under 20.7 meV give half of λ. By wavevector, the 15% of the zone that couples most strongly gives half. The three lowest of the 24 branches give 11%. By the atoms that move, Nb gives 0.47 and Bi gives 0.08.", "Transition: the isotropic Eliashberg equations give 2.1 K with an assumed repulsion of μ* = 0.13 at the phonons' root mean square energy, 3.3 K with 0.10 and 1.2 K with 0.16. McMillan's formula gives 2.3 K, and Allen and Dynes's 2.4 K.", "The anisotropic equations, which let the gap vary over the Fermi surface as it can in a clean crystal, and follow the density of states away from the Fermi level, give 2.1 K. At a quarter of that temperature, the middle 90% of the states at the Fermi level have gaps of 0.26 to 0.36 meV, a spread of 29% of their mean.", "The coupling makes the electrons 1 + λ = 1.54 times as heavy, and with that their heat capacity over the temperature is γ = 5.23 mJ/(mol K²) per formula unit. The bands alone give a plasma energy of E = 2.1 eV and a Fermi speed of v = 0.30 × 10⁶ m/s, in the mean over directions. Without defects, the London penetration depth is then ħc√(1 + λ)/E = 116 nm. Mitrović's fit gives a superconducting gap of Δ = 0.316 meV for the isotropic transition, and so a coherence length of ħv/(πΔ(1 + λ)) = 129 nm.", "With an eighth of the points on the mesh for the Fermi surface, λ comes out within 1%, and the transition within 0.1 K. The density of states on the mesh for the Fermi surface is 13% above the converged one, so λ is probably about as much too high. The figure that is given for the states at the Fermi level is the converged one, and not the mesh's. These numbers are from the run at 16, 32 and 161 Å. The phonons were calculated directly at none of the wavevectors that would double the primitive cell, so an instability there could be missed."], "on_the_method": {"known_error": "In our tests on 39 superconductors it gave 0.3 to 5.5 times the measured transition temperature, and typically 1.3 times, on 20 its λ was typically 1.5 times the value inferred from experiment, and a few metals that hardly superconduct, or don't, got transitions of up to 12 K. Those runs had passed the checks that this one failed."}}, "run_times": {"this_property": ["r²SCAN single point, 2 runs (8 atoms): 4 s (54 k-points) and 4 s (9×9×9 k-mesh) on 4 vCPUs (Intel Xeon 6975P-C).", "r²SCAN relaxation (8 atoms, 256 k-points, 3 steps): 6 s on 4 vCPUs (AMD EPYC 9R45).", "r²SCAN DFPT electron–phonon coupling with its ground state, Boltzmann resistivity and Eliashberg equations, 3 runs (8 atoms, 6×6×6 k-mesh, 3×3×3 q-mesh): from 5.2 min (16×16×16 fine k- and q-mesh) to 7.3 min (30×30×30 fine k- and q-mesh) on 60 vCPUs (Intel Xeon), summing to 19 min.", "Together these used 19 vCPU-hours."]}}